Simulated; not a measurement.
{"step": "N2O* → NO* + N*", "covered_by": "(Cp)*, 3 in the cell, or 1.9 a nm²", "abbreviations": {"Cp": "cyclopentadienyl, C5H5"}, "face": "Ir(111)", "about": "Part of a network of reactions for the thermal atomic layer deposition of Ir on itself. The slab was cut from the crystal at rev-vdW-DF2's lattice (a = 3.859 Å), and is 11.1 Å thick, with its lowest 67% of atoms held. In rev-vdW-DF2's tests of this slab with Cl, CO and an adatom, a finer k-mesh than the energies' moved an energy of adsorption by up to 0.02 eV (1.0%), a wider cell (where the site was the same) by 0.05 eV (2.3%), and more held layers by 0.06 eV (2.9%), where the percentages are of those energies' mean size.", "method": "Plane-wave PAW DFT in our DFT code. rev-vdW-DF2 made the structures and vibrations, from starts that learned potentials proposed, and r²SCAN+rVV10, optB88-vdW and RPBE are single points on those structures. optB88-vdW is close kin to rev-vdW-DF2, so their agreement shows little. RPBE has no dispersion, so it binds large fragments too weakly, to the slab and to each other. A star marks what is adsorbed. Energies are electronic, with no zero-point energy unless they say so. PET-MAD ran with D3 dispersion. The slab is Ir150, with its lowest 100 atoms held, in a cell of 1.61 nm² by 27.5 Å, with a dipole correction. Its k-mesh is 2×2 shifted for structures and 3×3 shifted for energies, which are extrapolated from a Gaussian smearing of 0.2 eV. Each energy had a search for lower electronic states. rev-vdW-DF2's also tested for a magnet, and the other methods have spin only where it found one. In a bond or a structure the slab's atoms are marked (s) and the layer's (l), and z is from the slab's highest atom under the layer alone. Atoms count as bonded within 1.22 times the sum of their covalent radii plus 0.1 Å, and hollows of different stacking aren't told apart. Wavenumbers are with the slab held still, so by the reduced mass the stretch of a bond to one of its atoms is too low, by up to about half where that atom is much the lighter. The layer is held still too, so the stretch of a heavy atom's bond to one of its light atoms can be several times too low. The layer's copies are spectators, and whatever the equation names is added to them. Every structure has that same count, which stay whole on the slab but are arranged anew, and its energy is taken against the layer alone, as its own search arranged it, which needn't be the lowest way. What is added can squeeze the spectators into the rest of a small cell, which can cost more than on a wide face at this coverage. Only a metal atom that is added, bare or in a complex, may bond to spectators, and not if one of its ligands is their like. Any other bond to one counts as another species, and so as another step. Whether such a layer would form, or last at a process's temperature, isn't tested here. Each reactant and product is at its lowest found, in a cell of its own with the whole layer. But N2O* was sought by landing the free molecule, so a lower form may lie behind a barrier. A path may pass through such a form, and the values still count from the given one.", "the_layer_alone_in_rev-vdW-DF2": {"copies_by_their_bonds": {"C to 1 Ir (×5)": 3}}, "search": "The learned potential PET-MAD began 18 scans and 40 guesses with the bonds half made, tried tops in 64 further arrangements of the spectators, and refined the lowest. DFT tried 3 of its lowest paths, and a lower one may exist. Moves between sites, of the spectators too, are taken to be faster than the step.", "known_errors": ["Against 15 barriers of small molecules on Ru, Rh, Ir and NiAl, derived from measurements (three are those of functionals that match molecular beams, one of them RPBE), the mean absolute error was 0.41 eV (46% of the mean size) in rev-vdW-DF2, 0.50 (55%) in r²SCAN+rVV10, 0.35 (39%) in optB88-vdW and 0.16 (18%) in RPBE. On average rev-vdW-DF2 put the 7 from the gas 0.56 eV (77%) too low, the 5 splittings on the surface 0.29 eV (31%) too low and the 3 recombinations 0.28 eV (22%) too high. In rev-vdW-DF2, 29 differences between them of over 0.2 eV (0.87 on average) were 58% off, and 86% had the right sign. So rev-vdW-DF2 missed our pass mark (0.2 eV and 25%, with differences under 50% off and 85% right in sign). RPBE met it. Trends between faces are barely tested. No measured case had a halogen, a precursor or a large ligand, or was on Mo or a silicide.", "That check is of clean faces. Among spectators only two values were checked, water's binding among O on Ru and CO's barrier to burning among O on Rh (with 0.44 of a layer, against the measured 0.5), and the mean absolute error was 0.18 eV (20% of the mean size) in rev-vdW-DF2, 0.33 (37%) in r²SCAN+rVV10, 0.18 (21%) in optB88-vdW and 0.27 (30%) in RPBE. These are too few for a pass.", "A lower arrangement may exist. A fragment that is no step's reactant has seldom had such a start.", "Of 161 random states and tops on covered faces, a search twice as long from another seed found one lower by over 0.1 eV for 29 (18%), by 1.12 eV at most, and only a higher one for 25. It found one for 1 of the 2 that had none.", "In 14 random cases with no spin in the narrower cells, VASP's r²SCAN+rVV10 gave the saddles' heights over their two ends within 0.008 eV of this program's on average (1.0% of their mean size), and 0.04 eV at worst."], "outcome": "The top is a saddle that was converged on DFT's forces, with a negative curvature along its mode. DFT relaxations from its two sides gave the structures before and after it. Those could stop at 0.05 eV/Å, so either may be a shelf and no true minimum.", "top_above_the_reactants_eV": {"covered": {"r²SCAN+rVV10": 0.81, "optB88-vdW": 0.72, "RPBE": 0.42}, "clean": {"rev-vdW-DF2": 0.31, "r²SCAN+rVV10": 0.38, "optB88-vdW": 0.37, "RPBE": 0.33}}, "top_above_the_free_molecule_eV": {"covered": {"r²SCAN+rVV10": -0.23, "optB88-vdW": -0.17, "RPBE": 0.53, "signs": "differ, but only by RPBE's"}, "clean": {"rev-vdW-DF2": -0.25, "r²SCAN+rVV10": -0.36, "optB88-vdW": -0.22, "RPBE": 0.59}}, "top_above_the_products_eV": {"covered": {"rev-vdW-DF2": 1.75, "r²SCAN+rVV10": 1.92, "optB88-vdW": 1.68, "RPBE": 1.34, "range": "0.58 eV, 35% of their mean size (0.24 eV without RPBE)"}, "clean": {"rev-vdW-DF2": 1.67, "r²SCAN+rVV10": 1.81, "optB88-vdW": 1.61, "RPBE": 1.5}}, "reaction_energy_eV": {"covered": {"rev-vdW-DF2": -1.07, "r²SCAN+rVV10": -1.11, "optB88-vdW": -0.96, "RPBE": -0.92, "range": "0.19 eV, 19% of their mean size (0.15 eV without RPBE)", "signs": "agree"}, "clean": {"rev-vdW-DF2": -1.36, "r²SCAN+rVV10": -1.42, "optB88-vdW": -1.24, "RPBE": -1.17}}, "rise_of_the_top_from_the_clean_face_eV": {"r²SCAN+rVV10": 0.13, "optB88-vdW": 0.04, "RPBE": -0.06, "signs": "differ, but only by RPBE's"}, "entrance": "PET-MAD pressed the molecule through the layer onto the slab and lifted it off in several ways, and DFT relaxed only the highest point of the lowest one or two, with the height of its centre held and springs that keep its bonds from stretching far, which can raise it. A point whose layer then moved by over 0.8 Å is passed over, so the easiest way in may be lower. It lay 2.1 Å from the slab, and at -0.45 eV against the free molecule in rev-vdW-DF2. So no clear barrier over the gas was seen, but the potential may hide one further in. In rev-vdW-DF2 it takes 0.7 eV/Å to hold it there, so it's on a steep slope, and the top lies elsewhere. The layer moved by up to 0.3 Å in that relaxation, so a point further in may lie higher.", "rates": {"about": "By transition-state theory, at kT/h over the highest in free energy of the top and the two sides, with no tunnelling, diffusion or count of equivalent paths. Where two fragments meet, a constant is per site, and is to be multiplied by both coverages. The adsorbate's atoms vibrate harmonically on a rigid slab, with imaginary modes and those under 50 cm⁻¹ raised to that, which understates the entropy of what is loosely bound. They leave out the layer's own vibrations and the entropy of its arrangements.", "°C": [200, 300, 400], "forward": {"rev-vdW-DF2_zero_point_change_to_the_top_eV": -0.03, "rev-vdW-DF2_prefactor_over_the_top_at_300_°C_per_s": "1.1e+13", "log10_rate_constant_per_s": {"rev-vdW-DF2": [6.0, 7.3, 8.2], "r²SCAN+rVV10": [4.7, 6.2, 7.3], "optB88-vdW": [5.6, 7.0, 7.9], "RPBE": [8.8, 9.6, 10.2], "range": [4.1, 3.4, 2.9], "range_without_RPBE": [1.3, 1.1, 0.9]}}, "backward": {"rev-vdW-DF2_zero_point_change_to_the_top_eV": -0.02, "rev-vdW-DF2_prefactor_over_the_top_at_300_°C_per_s": "2.4e+13", "log10_rate_constant_per_s": {"rev-vdW-DF2": [-5.1, -1.8, 0.5], "r²SCAN+rVV10": [-6.9, -3.3, -0.8], "optB88-vdW": [-4.3, -1.2, 1.0], "RPBE": [-0.7, 1.8, 3.5], "range": [6.2, 5.1, 4.3], "range_without_RPBE": [2.6, 2.1, 1.8]}}, "from_the_gas": {"about": "Of an ideal gas that is trapped at every collision, and then either leaves or takes this step, on 15 sites a nm². It assumes a free way to where the path begins, which may be a ready hole in the layer, so the real chance may be orders of magnitude lower.", "collisions_per_site_and_s_at_10_Pa": [12000.0, 11000.0, 10000.0], "log10_chance_per_collision_if_the_way_in_is_free": {"rev-vdW-DF2": [-1.5, -1.8, -2.0], "r²SCAN+rVV10": [-0.9, -1.2, -1.5], "optB88-vdW": [-1.4, -1.7, -1.9], "RPBE": [-8.9, -7.9, -7.1], "range": [8.0, 6.7, 5.6], "range_without_RPBE": [0.6, 0.6, 0.5]}}}, "in_rev-vdW-DF2": {"apart": {"N2O*": "N to 1 Ir; O to 1 Ir", "N*": "N to 3 Ir", "NO*": "N to 3 Ir"}, "along_the_path": {"before": {"eV_against_the_top_on_the_structures_mesh": -0.05, "parting_N1–N2_Å": 1.45, "bonded": "N to 3 Ir"}, "top": {"eV_against_the_top_on_the_structures_mesh": 0.0, "parting_N1–N2_Å": 1.74, "bonded": "N to 3 Ir"}, "after": {"eV_against_the_top_on_the_structures_mesh": -1.51, "parting_N1–N2_Å": 2.96, "bonded": "N to 3 Ir (×2)"}}, "at_the_top": {"bonds_to_the_slab_Å": {"N1–Ir(s)": [1.98, 1.99, 2.02]}, "own_bonds_Å": {"N1–N2": 1.74, "N2–O3": 1.17}, "bader_charge_e": -0.75, "bader_charges_e": {"N1": -0.69, "N2": 0.37, "O3": -0.44}, "work_function_eV": {"the_layer_alone": 4.04, "with_it": 4.14}, "wavenumbers_cm-1": "47i 60 147 244 391 411 486 656 1609", "to_the_nearest_spectators_Å": ["N2–H(l) 3.04", "O3–H(l) 3.08", "N1–C(l) 4.66"], "structure_Å": "N1 0.00 0.00 1.05; N2 0.81 -0.45 2.53; O3 0.29 -1.37 3.05; Ir(s) -1.39 -0.81 -0.11; Ir(s) 1.43 -0.82 -0.12; Ir(s) 0.04 1.61 -0.11; H(l) 3.80 -0.96 2.54; H(l) -0.56 -4.26 2.40; C(l) -1.81 4.20 1.92"}}, "notes": ["Some of the clean face's values are from a cell of another width.", "In RPBE the reactant lies above the free molecule at this structure, so barriers and rates from that state mean little there."], "run_times": ["a search for a fragment's layers with the learned potential PET-MAD (230 atoms): 4,885 s on 16 vCPUs (AMD EPYC).", "anneals by molecular dynamics, and relaxations with a learned potential, and not DFT (180 atoms): 146 s on one shared H100.", "relaxations with a learned potential, and not DFT (180 atoms): 1 s on one shared H100.", "rev-vdW-DF2 relaxation of a slab in our DFT code, 5 runs (180 atoms): 242 to 403 s each on 16 vCPUs (AMD EPYC, Intel Xeon).", "a run of our DFT code that needed more memory, 3 runs (180 to 183 atoms): 326 to 474 s each on 16 vCPUs (AMD EPYC, Intel Xeon).", "rev-vdW-DF2 single point on a slab in our DFT code, with a search for lower electronic states, 3 runs (180 to 183 atoms): 745 to 957 s each on 32 vCPUs (AMD EPYC, Intel Xeon).", "a search for a fragment's poses with the learned potential PET-MAD (153 atoms): 1,184 s on 16 vCPUs (AMD EPYC).", "a search for a step's saddles with the learned potential PET-MAD, 2 runs (153 to 183 atoms): 1,284 to 1,789 s each on 16 vCPUs (AMD EPYC).", "a search for a fragment's poses among spectators with the learned potential PET-MAD (183 atoms): 1,686 s on 16 vCPUs (AMD EPYC).", "rev-vdW-DF2 search for a saddle and its ends in our DFT code, with the learned potential PET-MAD choosing the steps (183 atoms): 2,776 s on 16 vCPUs (AMD EPYC).", "r²SCAN+rVV10 single point on a slab in our DFT code, with a search for lower electronic states, 2 runs (180 to 183 atoms): 994 to 1,218 s each on 16 vCPUs (Intel Xeon).", "optB88-vdW single point on a slab in our DFT code, with a search for lower electronic states, 2 runs (180 to 183 atoms): 444 to 585 s each on 16 vCPUs (Intel Xeon).", "RPBE single point on a slab in our DFT code, with a search for lower electronic states, 2 runs (180 to 183 atoms): 203 to 559 s each on 16 vCPUs (AMD EPYC, Intel Xeon).", "rev-vdW-DF2 single point on a slab in our DFT code, with a search for lower electronic states (180 atoms): 213 s on 16 vCPUs (Intel Xeon).", "rev-vdW-DF2 force constants of an adsorbate by finite differences in our DFT code (183 atoms): 2,620 s on 16 vCPUs (Intel Xeon)."]}